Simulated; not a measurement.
{"formula": "TlCrBrCl2", "space_group": "P4/mmm", "property": "electric field gradients and quadrupole couplings", "method": {"name": "r²SCAN+U+rVV10 (U = 1 eV on Cr)", "program": "dft", "known_error": "In our tests on 74 crystals, none a known magnet or with a U, 83 quadrupole couplings lay typically 10% from the measured ones, but small ones can be far off, and in four salts with nearly degenerate d orbitals Fe's Mössbauer splittings were mostly 1.6 to 3 times too large."}, "notes": ["The gradients are for atoms at rest. Vzz is the tensor's principal value of largest size. A coupling is the size of eQVzz/h, for the isotope's tabulated quadrupole moment Q (Stone, IAEA, INDC(NDS)-0833, 2021).", "Spin–orbit coupling is left out, which can move the gradients at and beside Tl. In our tests it moved some heavy elements' by next to nothing, and Bi's in Bi₂Se₃ by over half.", "We haven't compared a gradient at Tl with measurement, so the known error doesn't cover it.", "The gradients are those of the magnetic state, whose order, uneven filling of the orbitals or slight distortion can give a site a gradient or an asymmetry that the structure's symmetry forbids. Where it makes a site's atoms differ, the largest is given. An NQR line leaves out the hyperfine field of that order, which would split it.", "The remaining notes are on the crystal's structure and ground state.", "r²SCAN+U+rVV10 can choose the wrong magnetic order, or give one to a crystal that really has none."], "caution": "Some of these results are doubtful; see the notes after them.", "values": {"sites": {"Tl": {"Vzz_1e21_V_per_m2": 5.1, "asymmetry": 0.0}, "Cr": {"Vzz_1e21_V_per_m2": null}, "Br": {"Vzz_1e21_V_per_m2": 20.1, "asymmetry": 0.0, "isotope": "79Br", "quadrupole_coupling_size_MHz": 150, "highest_NQR_line_MHz": 75.0}, "Cl": {"Vzz_1e21_V_per_m2": 12.5, "asymmetry": 0.08, "Vzz_axis": "at right angles to c (towards a neighbouring Cr)", "isotope": "35Cl", "quadrupole_coupling_size_MHz": 24.7, "highest_NQR_line_MHz": 12.4}}}, "structure": {"cell": {"a": 4.888, "c": 5.286}, "sites": [["Tl", "1a", 0, 0, 0], ["Cr", "1d", 0.5, 0.5, 0.5], ["Br", "1c", 0.5, 0.5, 0], ["Cl", "2e", 0, 0.5, 0.5]], "relaxed_in": "r²SCAN+U+rVV10 (U = 1 eV on Cr)", "starting_structure": "a calculated one from the Alexandria database"}, "ground_state": {"method": "r²SCAN+U+rVV10", "program": "dft", "energy_above_hull_meV_per_atom": 23, "magnetic_order": "ferromagnetic"}, "notes_on_the_results": {"notes": ["In 10²¹ V/m², Vzz comes out as −0.67 (asymmetry 0.00) at Cr. That isn't given as a value, since it changes much with the k-points.", "Among the atoms of Cl, Vzz lies along 2 different directions.", "By Löwdin's projections, Cl's p orbital along the axis of Vzz holds 1.72 electrons, and the two across it 1.90 each on average. These counts move charge from anions to cations, so they compare only between sites with like neighbours, and to about 0.03 electron. In our tests an imbalance of under 0.2 electron followed the gradient poorly.", "At Tl and Br, a coarser mesh of k-points may change the gradient by up to a quarter, or by 0.04 × 10²¹ V/m² where it is small.", "The remaining notes are on the crystal's structure and ground state.", "The Cr ions lie on a symmetry axis and, by a rough count from the net moment, may have their d level partly filled, and no run started from a Jahn–Teller distortion that alternates from ion to ion. So r²SCAN+U+rVV10 could have missed a gap that needs such a distortion, or an order of the orbitals or charges.", "The electrons with a U may settle in several states, and this is the lowest that a search found in this cell.", "The crystal comes out as a metal with its U, which suits insulators: a U favours moments, and an order of charges or orbitals that would open a gap can be missed."]}, "run_times": {"this_property": ["r²SCAN+U+rVV10 single point with electric field gradients, 2 runs (5 atoms, spin-polarised): 20 s (1,452 k-points) and 30 s (3,136 k-points) on 16 vCPUs (Intel Xeon).", "r²SCAN+U+rVV10 single point (5 atoms, 686 k-points, spin-polarised): 41 s on 4 vCPUs (Intel Xeon).", "Together these used 16 vCPU-minutes."]}}